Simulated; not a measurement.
{"formula": "Zr2Au", "space_group": "I4/mmm", "property": "electric field gradients and quadrupole couplings", "method": {"name": "r²SCAN", "program": "dft", "known_error": "These runs use's own PAW data, which differ from the ground state's."}, "notes": ["The gradients are for atoms at rest. Vzz is the tensor's principal value of largest size. A coupling is the size of eQVzz/h, for the isotope's tabulated quadrupole moment Q (Stone, IAEA, INDC(NDS)-0833, 2021).", "Spin–orbit coupling is left out, which can move the gradients at and beside Au. In our tests it moved some heavy elements' by next to nothing, and Bi's in Bi₂Se₃ by over half."], "caution": "Some of these results are doubtful; see the notes after them.", "values": {"sites": {"Zr": {"Vzz_1e21_V_per_m2": 0.4, "asymmetry": 0.0, "isotope": "91Zr", "quadrupole_coupling_size_MHz": 1.69, "highest_NQR_line_MHz": 0.508}, "Au": {"Vzz_1e21_V_per_m2": -22.1, "asymmetry": 0.0, "Vzz_axis": "along c", "isotope": "197Au", "quadrupole_coupling_size_MHz": 292, "highest_NQR_line_MHz": 146}}}, "structure": {"cell": {"a": 3.297, "c": 11.667}, "sites": [["Zr", "4e", 0, 0, 0.3402], ["Au", "2a", 0, 0, 0]], "relaxed_in": "r²SCAN", "starting_structure": "a measured one from the Crystallography Open Database"}, "ground_state": {"method": "r²SCAN", "program": "dft", "energy_above_hull_meV_per_atom": 0, "magnetic_order": "none"}, "notes_on_the_results": {"notes": ["By Löwdin's projections in the DFT code, Au's d orbitals hold 9.57 electrons, and dxy + dx²−y² − (dxz + dyz)/2 − dz² is −0.01, with z along the axis of Vzz. These counts move charge from anions to cations, so they compare only between sites with like neighbours, and to about 0.03 electron. A positive imbalance makes Vzz more positive, but uneven p orbitals, which aren't counted, often outweigh it.", "The gradient at Au is less sure than the known error says. Those of linear gold(I) were 11 to 38% too small, and those of square-planar gold(III) up to 1.9 mm/s off, most of all where the measured one is near zero.", "At Zr, a coarser mesh of k-points may change the gradient by up to a quarter, or by 0.04 × 10²¹ V/m² where it is small.", "The remaining notes are on the crystal's structure and ground state.", "Learned potentials relaxed some other structures of this formula and put them higher, and DFT didn't calculate them, so one may still be lower."]}, "run_times": {"this_property": ["r²SCAN single point with electric field gradients (3 atoms, 16,000 k-points): 58 s on 4 vCPUs (Intel Xeon).", "r²SCAN single point with electric field gradients on a coarser k-mesh as a check (3 atoms, 6,561 k-points): 28 s on 4 vCPUs (Intel Xeon).", "r²SCAN single point (3 atoms, 3,200 k-points): 14 s on 4 vCPUs (Intel Xeon).", "Together these used 6.7 vCPU-minutes."]}}